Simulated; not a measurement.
{"formula": "Cs2W(O2)4", "space_group": "P2_1/c", "property": "electric field gradients and quadrupole couplings", "method": {"name": "r²SCAN", "program": "dft", "known_error": "In our tests on 74 crystals, 83 quadrupole couplings of various elements lay typically 10% from the measured ones, and within 25% four times in five, though small ones can be far off."}, "notes": ["The gradients are for atoms at rest. Vzz is the tensor's principal value of largest size. A coupling is the size of eQVzz/h, for the isotope's tabulated quadrupole moment Q (Stone, IAEA, INDC(NDS)-0833, 2021). A site's number counts its element's sites in the structure's order.", "Spin–orbit coupling is left out, which can move the gradients at and beside W. In our tests it moved some heavy elements' by next to nothing, and Bi's in Bi₂Se₃ by over half.", "We haven't compared a gradient at W with measurement, so the known error doesn't cover it.", "The remaining notes are on the crystal's structure and ground state.", "The gap in r²SCAN is typically 20 to 30% too narrow, by our tests."], "values": {"sites": {"Cs1": {"Vzz_1e21_V_per_m2": 4.68, "asymmetry": 0.46, "isotope": "133Cs", "quadrupole_coupling_size_MHz": 0.388, "highest_NQR_line_MHz": 0.081}, "Cs2": {"Vzz_1e21_V_per_m2": -4.92, "asymmetry": 0.39, "isotope": "133Cs", "quadrupole_coupling_size_MHz": 0.408, "highest_NQR_line_MHz": 0.086}, "W": {"Vzz_1e21_V_per_m2": -18.3, "asymmetry": 0.08}, "O1": {"Vzz_1e21_V_per_m2": 27.8, "asymmetry": 0.42, "Vzz_axis": "towards a neighbouring O", "isotope": "17O", "quadrupole_coupling_size_MHz": 17.2, "highest_NQR_line_MHz": 5.01}, "O2": {"Vzz_1e21_V_per_m2": 27.1, "asymmetry": 0.61, "Vzz_axis": "towards a neighbouring O", "isotope": "17O", "quadrupole_coupling_size_MHz": 16.8, "highest_NQR_line_MHz": 4.73}, "O3": {"Vzz_1e21_V_per_m2": 27.4, "asymmetry": 0.62, "Vzz_axis": "towards a neighbouring O", "isotope": "17O", "quadrupole_coupling_size_MHz": 17.0, "highest_NQR_line_MHz": 4.78}, "O4": {"Vzz_1e21_V_per_m2": 28.3, "asymmetry": 0.42, "Vzz_axis": "towards a neighbouring O", "isotope": "17O", "quadrupole_coupling_size_MHz": 17.5, "highest_NQR_line_MHz": 5.08}, "O5": {"Vzz_1e21_V_per_m2": 27.2, "asymmetry": 0.61, "Vzz_axis": "towards a neighbouring O", "isotope": "17O", "quadrupole_coupling_size_MHz": 16.8, "highest_NQR_line_MHz": 4.75}, "O6": {"Vzz_1e21_V_per_m2": 27.5, "asymmetry": 0.45, "Vzz_axis": "towards a neighbouring O", "isotope": "17O", "quadrupole_coupling_size_MHz": 17.0, "highest_NQR_line_MHz": 4.93}, "O7": {"Vzz_1e21_V_per_m2": 27.0, "asymmetry": 0.62, "Vzz_axis": "towards a neighbouring O", "isotope": "17O", "quadrupole_coupling_size_MHz": 16.7, "highest_NQR_line_MHz": 4.71}, "O8": {"Vzz_1e21_V_per_m2": 28.1, "asymmetry": 0.41, "Vzz_axis": "towards a neighbouring O", "isotope": "17O", "quadrupole_coupling_size_MHz": 17.4, "highest_NQR_line_MHz": 5.06}}}, "structure": {"cell": {"a": 7.147, "b": 8.995, "c": 13.963, "beta": 116.85}, "sites": [["Cs", "4e", 0.0132, 0.0218, 0.2682], ["Cs", "4e", 0.3444, 0.1892, 0.0912], ["W", "4e", 0.3169, 0.7192, 0.0848], ["O", "4e", 0.0867, 0.7023, 0.6116], ["O", "4e", 0.1435, 0.7365, 0.929], ["O", "4e", 0.2067, 0.5182, 0.077], ["O", "4e", 0.2699, 0.6276, 0.4748], ["O", "4e", 0.293, 0.635, 0.6826], ["O", "4e", 0.3619, 0.5572, 0.1877], ["O", "4e", 0.381, 0.2372, 0.847], ["O", "4e", 0.4398, 0.1462, 0.431]], "relaxed_in": "r²SCAN", "starting_structure": "a calculated one from the Materials Cloud three-dimensional crystals database, as copied in the data set Massive Atomic Diversity"}, "ground_state": {"method": "r²SCAN", "program": "dft", "energy_above_hull_meV_per_atom": 268, "magnetic_order": "none"}, "notes_on_the_results": {"notes": ["By Löwdin's projections, O1's p orbital along the axis of Vzz holds 1.04 electrons, and the two across it 1.75 each on average; O4's p orbital along the axis of Vzz holds 1.04 electrons, and the two across it 1.75 each on average; O8's p orbital along the axis of Vzz holds 1.03 electrons, and the two across it 1.74 each on average. These counts move charge from anions to cations, so they compare only between sites with like neighbours, and to about 0.03 electron. In our tests such counts followed large changes of a gradient, but not always those of about 10%."]}, "run_times": {"this_property": ["r²SCAN single point with electric field gradients (44 atoms, 48 k-points): 31 s on 16 vCPUs (Intel Xeon).", "r²SCAN single point (44 atoms, 48 k-points): 52 s on 16 vCPUs (Intel Xeon).", "Together these used 22 vCPU-minutes."]}}